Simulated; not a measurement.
{"formula": "Sr6N3Br2Cl", "space_group": "P-3m1", "property": "electric field gradients and quadrupole couplings", "method": {"name": "r²SCAN", "program": "dft", "known_error": "In our tests on 74 crystals, 83 quadrupole couplings of various elements lay typically 10% from the measured ones, and within 25% four times in five, though small ones can be far off."}, "notes": ["The gradients are for atoms at rest. Vzz is the tensor's principal value of largest size. A coupling is the size of eQVzz/h, for the isotope's tabulated quadrupole moment Q (Stone, IAEA, INDC(NDS)-0833, 2021). A site's number counts its element's sites in the structure's order.", "The remaining notes are on the crystal's structure and ground state.", "The gap in r²SCAN is typically 20 to 30% too narrow, by our tests."], "values": {"sites": {"Sr1": {"Vzz_1e21_V_per_m2": 2.92, "asymmetry": 0.0, "isotope": "87Sr", "quadrupole_coupling_size_MHz": 21.5, "highest_NQR_line_MHz": 3.58}, "Sr2": {"Vzz_1e21_V_per_m2": 2.91, "asymmetry": 0.0, "isotope": "87Sr", "quadrupole_coupling_size_MHz": 21.5, "highest_NQR_line_MHz": 3.58}, "Sr3": {"Vzz_1e21_V_per_m2": 3.32, "asymmetry": 0.0, "isotope": "87Sr", "quadrupole_coupling_size_MHz": 24.5, "highest_NQR_line_MHz": 4.08}, "N1": {"Vzz_1e21_V_per_m2": 1.07, "asymmetry": 0.0, "isotope": "14N", "quadrupole_coupling_size_MHz": 0.531, "highest_NQR_line_MHz": 0.398}, "N2": {"Vzz_1e21_V_per_m2": 1.07, "asymmetry": 0.0, "isotope": "14N", "quadrupole_coupling_size_MHz": 0.53, "highest_NQR_line_MHz": 0.398}, "Br": {"Vzz_1e21_V_per_m2": 7.24, "asymmetry": 0.0, "isotope": "79Br", "quadrupole_coupling_size_MHz": 54.1, "highest_NQR_line_MHz": 27.0}, "Cl": {"Vzz_1e21_V_per_m2": 1.49, "asymmetry": 0.0, "Vzz_axis": "along c", "isotope": "35Cl", "quadrupole_coupling_size_MHz": 2.95, "highest_NQR_line_MHz": 1.47}}}, "structure": {"cell": {"a": 3.918, "c": 21.691}, "sites": [["Sr", "2c", 0, 0, 0.2771], ["Sr", "2d", "1/3", "2/3", 0.0615], ["Sr", "2d", "1/3", "2/3", 0.5999], ["N", "1a", 0, 0, 0], ["N", "2d", "1/3", "2/3", 0.3386], ["Br", "2d", "1/3", "2/3", 0.8307], ["Cl", "1b", 0, 0, 0.5]], "relaxed_in": "r²SCAN", "starting_structure": "a guess, made by putting other elements into another crystal's structure, and relaxing or resizing it with learned potentials"}, "ground_state": {"method": "r²SCAN", "program": "dft", "energy_above_hull_meV_per_atom": 0, "magnetic_order": "none"}, "notes_on_the_results": {"notes": ["By Löwdin's projections, Cl's p orbital along the axis of Vzz holds 1.79 electrons, and the two across it 1.83 each on average. These counts move charge from anions to cations, so they compare only between sites with like neighbours, and to about 0.03 electron. In our tests an imbalance of under 0.2 electron followed the gradient poorly."]}, "run_times": {"this_property": ["r²SCAN single point with electric field gradients (12 atoms, 200 k-points): 13 s on 4 vCPUs (Intel Xeon).", "r²SCAN single point (12 atoms, 200 k-points): 19 s on 4 vCPUs (Intel Xeon).", "Together these used 2.1 vCPU-minutes."]}}